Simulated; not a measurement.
{"formula": "Y6SbAs3P2", "space_group": "C2/m", "property": "Bader charges", "method": {"name": "r²SCAN, with Bader's analysis of the density", "program": "our DFT code", "known_error": "In our tests on over 100 crystals, our DFT code's and VASP's mean charges of an element differed by 0.01 e in the median, and by about 0.3 e at most, in perchlorates, where our DFT code's match a calculation with all the electrons."}, "notes": ["Sites are numbered by element in the order of the structure's list, and are given only where an element's atoms differ by 0.05 e or more.", "A Bader charge is not an oxidation state: in a salt it's usually smaller, and in an alloy it also counts how the atoms share the space.", "Our own script averages the atoms' charges, and gives any maximum of the density on a bond between two like atoms of a non-metal or metalloid to those atoms.", "Electrons between the atoms, as in an electride, count as an atom's unless the density has a maximum there.", "The values leave out spin–orbit coupling."], "structure": {"cell": {"a": 18, "b": 4.125, "c": 8.285, "beta": 103.17}, "sites": [["Y", "4i", 0.1694, 0, 0.5801], ["Y", "4i", 0.1723, 0, 0.0916], ["Y", "4i", 0.4974, 0, 0.7361], ["Sb", "2a", 0, 0, 0], ["As", "2c", 0, 0, 0.5], ["As", "4i", 0.3347, 0, 0.1683], ["P", "4i", 0.332, 0, 0.6641]], "relaxed_in": "r²SCAN", "starting_structure": "a calculated one from the Alexandria database"}, "values": {"mean_charges_e": {"Y": 1.82, "Sb": -1.67, "As": -1.82, "P": -1.9}, "charges_of_unlike_sites_e": {"Y1": 1.86, "Y2": 1.83, "Y3": 1.79}, "mean_basin_volumes_Å3": {"Y": 15.6, "Sb": 38.5, "As": 34.0, "P": 32.6}}, "ground_state": {"method": "r²SCAN", "program": "our DFT code", "energy_above_hull_meV_per_atom": 30, "magnetic_order": "none"}, "run_times": {"this_property": ["Our DFT code, r²SCAN single point with Bader charges (12 atoms, 288 k-points): 15 s on 16 vCPUs (AMD EPYC)."]}}